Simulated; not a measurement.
{"material": "amorphous Nb₆₁Ge₂₅Ga₁₄ oxide", "family": "optical oxide films and glasses", "design": {"base": "Nb", "second": "Ga", "second_percent": 14, "third": "Ge", "third_percent": 25, "fourth": null, "fourth_percent": 0}, "nominal_atomic_percent": {"Ga": 4.33, "Ge": 7.73, "Nb": 18.86, "O": 69.09}, "method": "The learned potential PET-MAD-S 1.6 cooled 6 melts of about 99 atoms (starting temperature 3100 to 3800 K) at 67 to 83 K/ps, with its pressure corrected to DFT's, to 45% of their starting temperature, and then to 300 K in a few ps. r²SCAN+rVV10 then relaxed each glass's atoms and volume at 0 K. Springs kept the hot anions from pairing. So fast a quench leaves more disorder than a real glass has, and the composition may really crystallise or unmix. VASP then calculated the cells in r²SCAN+rVV10 at one k-point, without spin. A cell counts as relaxed if no force is over 0.15 eV/Å. A learned potential proposes how the ions follow a strain or a field, and directions in which it slides are pinned. That can leave one cell's modulus a fifth too high. The moduli are Voigt's averages, an upper bound. Neighbours are counted within 1.32 times the cation's usual distance to its three nearest anions, and their means are over the cations. The mean bond length averages each kind of bond's median. The formation energy is from the elements' crystals and molecules, whose runs had their own cutoff and k-meshes, with no correction. The electrons' responses are plain r²SCAN's. The spectrum is of independent electrons on a finer mesh, with the empty bands raised by HSE06's shift. Tauc's line is fitted where α is 30,000 to 200,000 per cm, and no gap is given where it ends well below the cells' lowest transitions. The index is at 633 nm, from ε∞ in a finite field, with that spectrum's dispersion.", "check_against_measurements": {"summary": "Against measurements on dense films and bulk glasses of oxides and oxynitrides, this method's mean error, and its root-mean-square error in a change, were: density 1% low and 5% (45 cases); Young's modulus 18% low and 21% (29 cases); index 1% high and 3% (34 cases); dielectric constant κ 3% low and 37% (76 cases); Tauc gap 13% low and 23% (31 cases, and 1 with no value). Over amorphous materials of all sorts, they were 1% high and 2% for 50 bond lengths, and 1% high and 13% for 53 coordination numbers. No formation energy or thermal conductivity was compared.", "properties": {"density": {"bar": "met", "least_change_taken_as_resolved": "12%"}, "Young's modulus": {"bar": "missed, with an error in a change of 21% (23% among films), against a bar of 11% and 64% for predicting no change", "least_change_taken_as_resolved": "26%"}, "refractive index": {"bar": "missed, with an error in a change of 4.1% among films, against a bar of 3.5% and 19% for predicting no change", "least_change_taken_as_resolved": "7%"}, "dielectric constant κ": {"bar": "missed, with an error in a change of 37% (45% among films), against a bar of 15% and 90% for predicting no change", "least_change_taken_as_resolved": "57%"}, "Tauc gap": {"bar": "missed, with an error in a change of 23%, against a bar of 9% and 39% for predicting no change", "least_change_taken_as_resolved": "26%"}, "mean bond length": {"bar": "missed, with an error in a change of 2.7% among films, against a bar of 2% and 22% for predicting no change", "least_change_taken_as_resolved": "4%"}, "mean coordination number": {"bar": "missed, with an error in a change of 13% (15% among films), against a bar of 10% and 69% for predicting no change", "least_change_taken_as_resolved": "17%"}}}, "density_g_per_cm3": {"mean": 4.151, "standard_error": 0.061, "cells": 6}, "youngs_modulus_gpa": {"mean": 65.096, "standard_error": 2.741, "cells": 6}, "refractive_index": {"mean": 1.988, "standard_error": 0.017, "cells": 4}, "static_dielectric_constant": {"mean": 15.503, "standard_error": 0.85, "cells": 4}, "tauc_gap_ev": {"mean": 4.296, "standard_error": 0.029, "cells": 4}, "mean_coordination": {"mean": 5.065, "standard_error": 0.033, "cells": 6}, "mean_bond_length_angstrom": {"mean": 1.902, "standard_error": 0.004, "cells": 6}, "formation_energy_ev_per_atom": {"mean": -2.474, "standard_error": 0.009, "cells": 6}, "reuss_lower_bound_on_youngs_modulus_gpa": 56.949, "neighbours": {"Ga": {"O": {"number": 4.385, "median_distance_angstrom": 1.872}}, "Ge": {"O": {"number": 4.304, "median_distance_angstrom": 1.767}}, "Nb": {"O": {"number": 5.536, "median_distance_angstrom": 1.95}}, "O": {"Ga": {"number": 0.277, "median_distance_angstrom": 1.872}, "Ge": {"number": 0.482, "median_distance_angstrom": 1.767}, "Nb": {"number": 1.509, "median_distance_angstrom": 1.95}}}, "spectrum": {"note": "Near and below the gap it includes the defect states that so fast a quench leaves.", "photon_energy_ev": [3.3, 3.8, 4.3, 4.8, 5.3, 5.8, 6.3, 6.8, 7.3], "epsilon_2": [0.0, 0.0, 0.011, 0.599, 1.996, 3.568, 4.648, 4.661, 4.279]}, "notes_on_the_results": {"remarks": ["HSE06's highest filled and lowest empty levels at Γ, which may be a defect's, lie 4.34, 4.52, 4.18, 4.41 eV apart in the cells. It puts the six levels on each side of the gap 1.11 eV further apart, on average, than r²SCAN does.", "Tauc's line is fitted to the cells' mean r²SCAN spectrum of independent electrons, raised by that much, where α is 30,000 to 200,000 cm⁻¹. α first reaches 10,000 cm⁻¹ at 4.55 eV and 100,000 cm⁻¹ at 4.95 eV.", "The cells' own indices are 1.975, 2.037, 1.964, 1.976, and those cells' mean density is 4.182 g/cm³."]}, "run_times": ["melt and quench on the learned potential PET-MAD-S 1.6 (with VASP's single points, to correct its pressure), 6 runs (97 to 104 atoms): 6,763 to 8,861 s each on 4 vCPUs (AMD EPYC).", "r²SCAN+rVV10 relaxation in VASP, 6 runs (97 to 104 atoms): 615 to 2,993 s each on 16 vCPUs (AMD EPYC).", "r²SCAN response to a field in VASP, 4 runs (97 to 104 atoms): 2,530 to 6,513 s each on 16 vCPUs (AMD EPYC, Intel Xeon).", "r²SCAN+rVV10 force constants in VASP, 4 runs (97 to 104 atoms): 837 to 2,164 s each on 16 vCPUs (AMD EPYC, Intel Xeon).", "r²SCAN+rVV10 elastic constants in VASP, 6 runs (97 to 104 atoms): 2,265 to 4,432 s each on 16 vCPUs (AMD EPYC, Intel Xeon).", "HSE06 levels in VASP, 4 runs (97 to 104 atoms): 294 to 443 s each on 16 vCPUs (AMD EPYC, Intel Xeon).", "r²SCAN optical spectrum in VASP, 4 runs (97 to 104 atoms): 956 to 1,664 s each on 16 vCPUs (AMD EPYC, Intel Xeon).", "r²SCAN response to a field in VASP (again, by damped steps, as the Born charges had missed their sum rule), 3 runs (97 to 104 atoms): 2,854 to 9,408 s each on 16 vCPUs (AMD EPYC, Intel Xeon)."]}